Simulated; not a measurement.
{"formula": "Ba2IrPtN", "space_group": "P4/mmm", "property": "electric field gradients and quadrupole couplings", "method": {"name": "r²SCAN+rVV10", "program": "dft", "known_error": "These runs use's own PAW data, which differ from the ground state's."}, "notes": ["The gradients are for atoms at rest. Vzz is the tensor's principal value of largest size. A coupling is the size of eQVzz/h, for the isotope's tabulated quadrupole moment Q (Stone, IAEA, INDC(NDS)-0833, 2021).", "Spin–orbit coupling is left out, which can move the gradients at and beside Ir and Pt. In our tests it moved some heavy elements' by next to nothing, and Bi's in Bi₂Se₃ by over half."], "caution": "Some of these results are doubtful; see the notes after them.", "structure": {"cell": {"a": 5.681, "c": 3.725}, "sites": [["Ba", "2e", 0, 0.5, 0.5], ["Ir", "1a", 0, 0, 0], ["Pt", "1c", 0.5, 0.5, 0], ["N", "1b", 0, 0, 0.5]], "relaxed_in": "r²SCAN+rVV10", "starting_structure": "a calculated one from the Alexandria database"}, "values": {"sites": {"Ba": {"Vzz_1e21_V_per_m2": -16.3, "asymmetry": 0.61, "isotope": "137Ba", "quadrupole_coupling_size_MHz": 93.2, "highest_NQR_line_MHz": 49.4}, "Ir": {"Vzz_1e21_V_per_m2": -68.1, "asymmetry": 0.0, "Vzz_axis": "along c (towards a neighbouring N)", "isotope": "191Ir", "quadrupole_coupling_size_MHz": 1343, "highest_NQR_line_MHz": 672}, "Pt": {"Vzz_1e21_V_per_m2": null}, "N": {"Vzz_1e21_V_per_m2": -4.73, "asymmetry": 0.0, "isotope": "14N", "quadrupole_coupling_size_MHz": 2.34, "highest_NQR_line_MHz": 1.75}}}, "ground_state": {"method": "r²SCAN+rVV10", "program": "dft", "energy_above_hull_meV_per_atom": 76, "magnetic_order": "none"}, "notes_on_the_results": {"notes": ["In 10²¹ V/m², Vzz comes out as −9.39 (asymmetry 0.00) at Pt. That isn't given as a value, since it's what is left of large parts that cancel, on which our codes have disagreed.", "By Löwdin's projections in the DFT code, Ir's d orbitals hold 7.74 electrons, and dxy + dx²−y² − (dxz + dyz)/2 − dz² is +0.99, with z along the axis of Vzz. These counts move charge from anions to cations, so they compare only between sites with like neighbours, and to about 0.03 electron. A positive imbalance makes Vzz more positive, but uneven p orbitals, which aren't counted, often outweigh it.", "The gradient at Ir is less sure than the known error says.", "At Ba and N, a coarser mesh of k-points may change the gradient by up to a quarter, or by 0.04 × 10²¹ V/m² where it is small."]}, "run_times": {"this_property": ["r²SCAN+rVV10 single point with electric field gradients (5 atoms, 3,200 k-points): 24 s on 4 vCPUs (Intel Xeon).", "r²SCAN+rVV10 single point with electric field gradients on a coarser k-mesh as a check (5 atoms, 1,536 k-points): 16 s on 4 vCPUs (Intel Xeon).", "r²SCAN+rVV10 single point (5 atoms, 720 k-points): 17 s on 4 vCPUs (AMD EPYC).", "Together these used 3.8 vCPU-minutes."]}}